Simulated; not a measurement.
{"material": "amorphous SiO₂/largely crystalline HfO₂ with an oxide layer of 50% Nb and 50% Y", "family": "dipole layers between amorphous silica and largely crystalline hafnia", "design": {"dopant": "Nb", "codopant": "Y", "share": 50}, "added_cations_1e14_per_cm2": {"Nb": 3.63, "Y": 3.63}, "method": "Learned potentials made this structure. NEP89 quenched the two films, and PET-MAD relaxed them, and then, with every mass set to 25 u, melted the middle of the stack at 5000 K, held it at 3200 K for 4.5 ps, cooled it to 1400 K in 9 ps and then to 100 K, and relaxed it. r²SCAN at 500 eV (PAW, Γ point, dipole correction) then relaxed it for up to 12 steps, towards 0.12 eV/Å. Atoms tagged 0 stayed where the potentials put them, and those tagged 2 moved as one body. The undoped stacks' and crystalline oxides' values were calculated beforehand in the DFT code, with the same PAW files. A threshold shift is the vacuum step of a blank, which is the same stack with a layer of HfO₂, less this stack's.", "check_against_measurements": "This method missed its check: for six elements, differences between mean shifts were 0.32 V off, where 0.25 was allowed and predicting no change gives 0.44. That supports a large change's direction, and not its size. The other quantities are unchecked. No measured shift was compared for Nb. Measured with Y alone, in other stacks: −0.14 V for 0.1 nm of its oxide, and −0.22 V for 0.7 nm (Zheng et al., IEEE Transactions on Electron Devices, 2022).", "limits": "There is no silicon channel, gate metal or fixed charge, and the layer was put at the interface by hand. The potentials have no explicit long-range electrostatics. PET-MAD's energies favour large dipoles more than r²SCAN's do, so it probably exaggerates differences between layers. The slab's free faces can set its gap. The melt's height is fixed by an assumed volume for each oxide, which the added thickness mostly repeats.", "note": "This is one small glass. Its step scatters from glass to glass by 0.6 to 1.2 V, depending on the layer, so only the mean of many is a prediction. A state's shares are as the DFT code divides it among the atoms, and another division would give other shares.", "zero_of_the_shifts": "The blank only adds HfO₂ to HfO₂, which should shift nothing, yet its vacuum step lies 0.26 ± 0.05 V from that of the stack with no layer, for an unknown cause. So the zero of these shifts is unsure by about that much, and those from the blank were mostly more negative than the measured ones. This layer's mean shift is negative from the blank and positive from the stack with no layer, so the calculation doesn't show which way it moves a threshold.", "threshold_shift_of_all_cells_V": {"mean": -0.158, "standard_error": 0.061, "cells": 126, "mean_from_the_stack_with_no_layer": 0.104}, "r2SCAN": {"vacuum_step_hafnia_less_silica_eV": -0.63, "slab_gap_eV": 2.88, "highest_filled_state_shares": {"O": 0.96, "Si": 0.0, "Hf": 0.04, "Nb": 0.0, "Y": 0.0}, "lowest_empty_state_shares": {"O": 0.32, "Si": 0.03, "Hf": 0.01, "Nb": 0.63, "Y": 0.01}, "threshold_shift_V": -0.166, "largest_force_left_eV_per_angstrom": 0.349, "dopants": {"Nb": {"effective_coordination_number": 4.21, "oxygen_bond_angstrom": 1.888, "share_of_its_oxygens_on_Si": 0.33, "share_of_its_oxygens_on_Hf": 0.44}, "Y": {"effective_coordination_number": 5.81, "oxygen_bond_angstrom": 2.295, "share_of_its_oxygens_on_Si": 0.05, "share_of_its_oxygens_on_Hf": 0.7}}, "Si_O_Si_bridges": 45, "oxygens_on_one_Si": 6, "O_O_bonds": 0}, "structure_from_the_learned_potentials": {"cell_angstrom": [10.5, 10.5, 30.0], "elements": "O Si O O Si O O O Si O O O Si Si O O Si O O Si Si Si O O O O O O O Si Si O O Si O Si Si O Si O O O O O O O Si O O Si O Si O Si O Si O O O Si O O O Si O O Si Si O O O O O O Hf O O Hf O Hf O Hf O O Hf O O O O O O Hf O O Hf Hf O O Hf O Hf O O O O O O Hf Hf Hf O Hf O Hf Hf O Hf O O O O Hf O O O Hf Hf O O Hf O O O Hf O O Hf O O O Hf O O O O Nb Nb Nb O Y O O O O Y O Nb O O Y Y O O O O O O O", "tags": "111010011110011110000000011011011100110100001000111110100110100100001011222122221211212122112121111122112111112221121122112212211222121112221221111111111111111111111111", "positions_angstrom": [[0.414, 8.432, 12.686], [9.51, 9.117, 12.332], [5.959, 6.15, 9.391], [5.727, 4.44, 7.577], [4.121, 8.222, 11.873], [9.86, 3.636, 6.177], [4.069, 10.345, 7.916], [7.423, 7.765, 10.578], [1.449, 4.522, 12.066], [6.717, 3.736, 9.822], [5.538, 7.828, 12.578], [3.89, 1.062, 5.573], [5.192, 7.603, 6.361], [6.112, 0.967, 11.118], [1.306, 4.684, 10.436], [3.26, 5.74, 9.332], [1.677, 6.003, 9.507], [2.062, 2.992, 5.926], [9.553, 6.292, 6.335], [6.739, 4.906, 8.734], [4.602, 10.347, 6.37], [10.162, 10.208, 6.803], [0.714, 2.523, 8.113], [4.682, 3.587, 5.489], [3.867, 2.398, 7.832], [8.165, 8.426, 12.946], [7.07, 0.909, 16.879], [0.279, 1.008, 6.006], [8.964, 2.462, 9.365], [8.438, 8.588, 9.612], [3.622, 2.554, 6.212], [1.346, 7.277, 10.485], [4.82, 1.508, 11.945], [6.88, 8.454, 11.938], [6.201, 0.14, 6.538], [4.479, 6.776, 9.205], [1.404, 7.312, 12.118], [0.29, 1.42, 10.718], [4.22, 1.172, 8.858], [3.099, 1.075, 10.037], [7.399, 4.626, 5.601], [4.439, 8.884, 5.663], [8.222, 4.952, 8.048], [5.248, 6.187, 5.566], [5.679, 1.12, 9.554], [1.017, 6.368, 8.042], [5.783, 4.693, 5.984], [9.318, 7.638, 8.671], [0.924, 5.906, 12.714], [9.086, 3.954, 13.063], [3.632, 9.74, 11.963], [3.408, 0.777, 11.596], [9.599, 0.063, 13.044], [8.778, 4.847, 6.501], [6.476, 9.97, 11.557], [7.301, 9.563, 7.04], [8.658, 9.953, 6.262], [8.939, 2.455, 13.674], [2.945, 7.398, 12.581], [10.303, 7.266, 7.426], [7.447, 1.797, 11.397], [10.142, 0.188, 8.357], [4.367, 7.405, 7.731], [7.973, 3.032, 10.504], [7.586, 9.566, 8.643], [0.325, 8.695, 6.772], [10.347, 1.604, 9.124], [0.586, 2.57, 6.498], [8.462, 4.145, 11.586], [6.732, 8.081, 6.638], [9.372, 9.335, 10.728], [4.293, 7.935, 10.3], [8.76, 9.499, 22.497], [5.26, 6.776, 22.696], [1.761, 8.25, 24.082], [7.066, 8.125, 20.782], [3.502, 1.855, 24.506], [0.007, 0.414, 22.976], [5.253, 4.247, 22.499], [0.007, 5.663, 22.982], [8.812, 0.06, 18.878], [5.262, 8.25, 24.086], [3.633, 8.326, 19.82], [0.166, 3.589, 12.528], [7.008, 0.412, 22.983], [2.21, 1.27, 12.558], [7.006, 1.852, 24.511], [1.88, 5.295, 18.655], [0.01, 9.546, 24.449], [1.758, 6.776, 22.694], [5.276, 5.908, 18.94], [8.719, 4.038, 20.329], [1.757, 1.526, 22.69], [3.725, 5.855, 16.617], [8.754, 2.999, 24.087], [0.039, 1.507, 19.27], [3.527, 0.136, 20.844], [8.852, 2.588, 18.802], [5.071, 4.341, 20.301], [4.472, 1.625, 14.739], [1.754, 2.998, 24.083], [7.013, 9.546, 24.459], [1.938, 9.766, 15.577], [8.604, 5.358, 18.82], [3.51, 7.106, 24.506], [4.356, 3.44, 18.327], [10.483, 2.926, 20.708], [7.075, 6.71, 19.282], [5.028, 0.618, 16.378], [1.86, 9.201, 20.337], [0.006, 1.851, 24.507], [3.508, 5.663, 22.981], [8.759, 6.777, 22.695], [2.782, 2.482, 14.333], [1.759, 4.123, 20.448], [8.757, 1.529, 22.693], [3.379, 1.496, 19.192], [5.284, 0.544, 18.897], [3.512, 9.548, 24.457], [0.011, 7.104, 24.51], [3.38, 1.104, 17.211], [7.2, 1.356, 19.062], [5.265, 9.497, 22.501], [5.258, 1.525, 22.697], [7.006, 5.39, 20.88], [8.761, 8.25, 24.083], [7.007, 5.662, 22.984], [0.026, 5.399, 20.754], [3.412, 5.417, 20.917], [3.507, 0.412, 22.98], [6.998, 4.294, 24.46], [1.764, 9.497, 22.496], [0.244, 1.227, 17.179], [5.254, 3.0, 24.085], [6.743, 3.004, 20.114], [0.823, 1.764, 14.444], [5.369, 9.4, 20.337], [8.748, 4.249, 22.502], [7.012, 7.102, 24.511], [1.754, 4.247, 22.5], [8.873, 9.206, 20.408], [10.5, 4.294, 24.456], [3.503, 4.297, 24.457], [1.701, 0.146, 18.96], [1.726, 2.743, 18.877], [0.848, 9.837, 16.915], [3.011, 4.404, 17.4], [8.638, 5.439, 16.008], [1.465, 8.313, 18.021], [7.59, 8.943, 16.96], [0.144, 8.146, 20.45], [3.568, 2.912, 20.658], [2.322, 3.596, 15.872], [7.376, 6.715, 16.587], [0.038, 6.628, 18.783], [9.565, 9.642, 16.155], [0.18, 1.528, 12.708], [2.705, 3.874, 12.81], [10.477, 0.167, 20.868], [4.118, 7.684, 17.718], [9.081, 1.64, 15.919], [8.38, 3.66, 16.32], [8.811, 5.184, 14.029], [8.68, 7.985, 18.69], [6.026, 8.456, 18.572], [5.219, 9.198, 16.242], [10.224, 6.026, 16.584], [7.066, 0.207, 20.785]]}, "structure_after_r2SCAN": {"cell_angstrom": [10.5, 10.5, 30.0], "elements": "O Si O O Si O O O Si O O O Si Si O O Si O O Si Si Si O O O O O O O Si Si O O Si O Si Si O Si O O O O O O O Si O O Si O Si O Si O Si O O O Si O O O Si O O Si Si O O O O O O Hf O O Hf O Hf O Hf O O Hf O O O O O O Hf O O Hf Hf O O Hf O Hf O O O O O O Hf Hf Hf O Hf O Hf Hf O Hf O O O O Hf O O O Hf Hf O O Hf O O O Hf O O Hf O O O Hf O O O O Nb Nb Nb O Y O O O O Y O Nb O O Y Y O O O O O O O", "tags": "111010011110011110000000011011011100110100001000111110100110100100001011222122221211212122112121111122112111112221121122112212211222121112221221111111111111111111111111", "positions_angstrom": [[0.418, 8.369, 12.68], [9.585, 9.187, 12.323], [5.978, 6.167, 9.374], [5.727, 4.44, 7.577], [4.175, 8.237, 11.89], [9.86, 3.636, 6.177], [4.069, 10.345, 7.916], [7.47, 7.786, 10.611], [1.54, 4.457, 12.042], [6.68, 3.707, 9.778], [5.597, 7.874, 12.596], [3.89, 1.062, 5.573], [5.192, 7.603, 6.361], [6.12, 1.0, 11.096], [1.361, 4.671, 10.408], [3.278, 5.727, 9.286], [1.698, 5.992, 9.501], [2.062, 2.992, 5.926], [9.553, 6.292, 6.335], [6.739, 4.906, 8.734], [4.602, 10.347, 6.37], [10.162, 10.208, 6.803], [0.714, 2.523, 8.113], [4.682, 3.587, 5.489], [3.867, 2.398, 7.832], [8.215, 8.558, 12.966], [7.568, 1.238, 16.583], [0.279, 1.008, 6.006], [8.95, 2.449, 9.331], [8.464, 8.608, 9.622], [3.622, 2.554, 6.212], [1.406, 7.26, 10.498], [4.815, 1.544, 11.884], [6.929, 8.514, 11.956], [6.201, 0.14, 6.538], [4.479, 6.776, 9.205], [1.466, 7.284, 12.134], [0.34, 1.462, 10.673], [4.22, 1.172, 8.858], [3.089, 1.081, 10.018], [7.399, 4.626, 5.601], [4.439, 8.884, 5.663], [8.222, 4.952, 8.048], [5.248, 6.187, 5.566], [5.689, 1.12, 9.524], [1.017, 6.368, 8.042], [5.783, 4.693, 5.984], [9.318, 7.638, 8.671], [1.092, 5.852, 12.726], [9.09, 4.077, 12.927], [3.716, 9.757, 11.902], [3.418, 0.784, 11.574], [9.757, 0.13, 13.024], [8.778, 4.847, 6.501], [6.508, 10.008, 11.524], [7.301, 9.563, 7.04], [8.658, 9.953, 6.262], [8.894, 2.607, 13.577], [2.99, 7.461, 12.632], [10.303, 7.266, 7.426], [7.451, 1.832, 11.379], [10.142, 0.188, 8.357], [4.367, 7.405, 7.731], [7.962, 3.05, 10.461], [7.586, 9.566, 8.643], [0.325, 8.695, 6.772], [10.347, 1.604, 9.124], [0.586, 2.57, 6.498], [8.428, 4.244, 11.462], [6.732, 8.081, 6.638], [9.415, 9.369, 10.714], [4.313, 7.899, 10.324], [9.26, 10.001, 22.132], [5.76, 7.278, 22.331], [2.261, 8.752, 23.717], [7.572, 8.6, 20.41], [4.002, 2.357, 24.14], [0.507, 0.916, 22.61], [5.753, 4.749, 22.134], [0.507, 6.165, 22.618], [9.271, 0.497, 18.544], [5.762, 8.752, 23.721], [4.128, 8.802, 19.46], [0.124, 3.657, 12.352], [7.508, 0.914, 22.618], [2.209, 1.153, 12.573], [7.506, 2.354, 24.146], [2.396, 5.76, 18.259], [0.51, 10.048, 24.084], [2.258, 7.278, 22.329], [5.764, 6.354, 18.559], [9.229, 4.531, 19.958], [2.257, 2.029, 22.325], [4.226, 6.252, 16.18], [9.254, 3.501, 23.722], [0.535, 1.961, 18.972], [4.035, 0.629, 20.482], [9.345, 3.012, 18.492], [5.558, 4.81, 19.935], [4.895, 1.876, 14.488], [2.255, 3.5, 23.718], [7.513, 10.048, 24.094], [2.477, 10.691, 15.065], [9.102, 5.8, 18.391], [4.01, 7.608, 24.14], [4.835, 3.863, 17.951], [10.975, 3.416, 20.378], [7.567, 7.166, 18.882], [5.514, 1.008, 16.144], [2.407, 9.687, 20.059], [0.507, 2.353, 24.142], [4.008, 6.165, 22.616], [9.259, 7.279, 22.33], [2.973, 2.256, 14.506], [2.243, 4.629, 20.081], [9.257, 2.031, 22.328], [3.853, 1.979, 18.832], [5.729, 1.031, 18.469], [4.012, 10.05, 24.092], [0.511, 7.606, 24.145], [3.733, 1.579, 16.801], [7.663, 1.823, 18.744], [5.765, 9.999, 22.136], [5.758, 2.027, 22.332], [7.53, 5.879, 20.496], [9.261, 8.752, 23.718], [7.507, 6.164, 22.619], [0.511, 5.902, 20.336], [3.908, 5.902, 20.542], [4.007, 0.914, 22.615], [7.498, 4.796, 24.095], [2.264, 9.999, 22.131], [0.747, 1.669, 16.925], [5.754, 3.502, 23.72], [7.226, 3.489, 19.751], [0.794, 2.137, 14.365], [5.875, 9.848, 19.971], [9.249, 4.751, 22.137], [7.512, 7.604, 24.146], [2.255, 4.749, 22.135], [9.397, 9.647, 20.048], [11.0, 4.796, 24.091], [4.003, 4.799, 24.092], [2.191, 0.547, 18.611], [2.2, 3.194, 18.562], [1.467, 10.384, 16.529], [3.498, 4.827, 16.989], [8.952, 5.812, 15.804], [2.133, 8.754, 17.337], [8.149, 9.393, 16.65], [0.717, 8.641, 19.942], [4.064, 3.387, 20.291], [2.711, 3.9, 15.609], [7.768, 7.174, 16.39], [0.565, 7.102, 18.292], [10.214, 9.992, 15.933], [0.29, 1.638, 12.651], [2.684, 3.643, 12.765], [10.977, 0.618, 20.53], [4.596, 8.083, 17.327], [9.469, 2.132, 15.768], [8.628, 4.063, 16.175], [8.946, 5.38, 13.842], [9.197, 8.421, 18.343], [6.521, 8.936, 18.219], [5.592, 9.612, 15.923], [10.618, 6.351, 16.172], [7.509, 0.695, 20.424]]}, "run_times": ["melt and quench of 2 cells with the learned potential PET-MAD, 64 runs (168 atoms): 2,430 to 6,181 s each on 4 vCPUs (AMD EPYC, Intel Xeon).", "r²SCAN relaxation, 128 runs (168 atoms): 105 to 1,023 s each on 16 vCPUs (AMD EPYC, Intel Xeon).", "HSE06 single point, 4 runs (168 atoms): 433 to 1,474 s each on 16 vCPUs (AMD EPYC, Intel Xeon)."]}